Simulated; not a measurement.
{"formula": "Ba4Zn5Al", "space_group": "I4mm", "property": "electric field gradients and quadrupole couplings", "method": {"name": "r²SCAN", "program": "dft", "known_error": "In our tests on 74 crystals, none a known magnet or with a U, 83 quadrupole couplings lay typically 10% from the measured ones, but small ones can be far off, and in four salts with nearly degenerate d orbitals Fe's Mössbauer splittings were mostly 1.6 to 3 times too large."}, "notes": ["The gradients are for atoms at rest. Vzz is the tensor's principal value of largest size. A coupling is the size of eQVzz/h, for the isotope's tabulated quadrupole moment Q (Stone, IAEA, INDC(NDS)-0833, 2021). A site's number counts its element's sites in the structure's order.", "The gradients are those of the magnetic state, whose order, uneven filling of the orbitals or slight distortion can give a site a gradient or an asymmetry that the structure's symmetry forbids. Where it makes a site's atoms differ, the largest is given. An NQR line leaves out the hyperfine field of that order, which would split it."], "caution": "Some of these results are doubtful; see the notes after them.", "values": {"sites": {"Ba": {"Vzz_1e21_V_per_m2": -3.15, "asymmetry": 0.03, "isotope": "137Ba", "quadrupole_coupling_size_MHz": 18.0, "highest_NQR_line_MHz": 8.99}, "Zn1": {"Vzz_1e21_V_per_m2": -6.08, "asymmetry": 0.0, "isotope": "67Zn", "quadrupole_coupling_size_MHz": 17.9, "highest_NQR_line_MHz": 5.38}, "Zn2": {"Vzz_1e21_V_per_m2": -2.95, "asymmetry": 0.25, "isotope": "67Zn", "quadrupole_coupling_size_MHz": 8.71, "highest_NQR_line_MHz": 2.58}, "Al": {"Vzz_1e21_V_per_m2": -0.92, "asymmetry": 0.0, "Vzz_axis": "along c (towards a neighbouring Zn)", "isotope": "27Al", "quadrupole_coupling_size_MHz": 3.26, "highest_NQR_line_MHz": 0.977}}}, "structure": {"cell": {"a": 10.218, "c": 6.198}, "sites": [["Ba", "8d", 0.2937, 0, 0], ["Zn", "2a", 0, 0, 0.2065], ["Zn", "8c", 0.1322, 0.1322, 0.4943], ["Al", "2a", 0, 0, 0.7794]], "relaxed_in": "r²SCAN", "starting_structure": "a calculated one from the Alexandria database"}, "ground_state": {"method": "r²SCAN", "program": "dft", "energy_above_hull_meV_per_atom": 98, "magnetic_order": "ferromagnetic", "kind_of_order_is_decided_in_this_method": false}, "notes_on_the_results": {"notes": ["By Löwdin's projections, Al's p orbital along the axis of Vzz holds 1.11 electrons, and the two across it 0.97 each on average. These counts move charge from anions to cations, so they compare only between sites with like neighbours, and to about 0.03 electron. In our tests an imbalance of under 0.2 electron followed the gradient poorly.", "At Ba, Zn1 and Zn2, a coarser mesh of k-points may change the gradient by up to a quarter, or by 0.04 × 10²¹ V/m² where it is small.", "The remaining notes are on the crystal's structure and ground state.", "The magnetic order is undecided, since a rougher run with opposed spins, which are slight within the atomic spheres, ended near or below parallel spins and wasn't followed up. DFT often gives a metal weak moments that the real one lacks, so this one's may not be real."]}, "run_times": {"this_property": ["r²SCAN single point with electric field gradients, 2 runs (10 atoms, spin-polarised): 75 s (768 k-points) and 85 s (1,296 k-points) on 16 vCPUs (AMD EPYC).", "r²SCAN single point (10 atoms, 320 k-points, spin-polarised): 72 s on 16 vCPUs (AMD EPYC).", "Together these used 62 vCPU-minutes."]}}